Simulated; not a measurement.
{"formula": "Tl2Co3Cl8", "space_group": "C2/m", "property": "refractive index and optical absorption", "method": {"name": "r²SCAN+U+rVV10 by independent particles, moved to HSE06's gap, without excitons, local fields, phonons or spin–orbit coupling", "program": "dft", "known_error": "We have no test on magnets, and in our tests on 54 other crystals with direct gaps over 1.2 eV, it missed the refractive index measured below the gap by 3% on average."}, "notes": ["In a magnet one shift for all transitions is crude, and those within an ion's own shell, which colour many such crystals, are missing. If p, d or f levels of Tl form a band edge, spin–orbit coupling mixes them, which can brighten a weak or forbidden transition, though not one that parity forbids, and can shrink the spread between polarisations.", "The onsets share the error of HSE06's gap. In our tests on 44 magnetic insulators of 3d metals, HSE06 missed the measured gap, mostly an edge of absorption, by 0.7 eV on average, and was usually too wide.", "The remaining notes are on the crystal's structure and ground state.", "In our tests on five chlorides and bromides, the gap in r²SCAN with a U was up to 1.5 eV too narrow.", "r²SCAN+U+rVV10 can choose the wrong magnetic order, or give one to a crystal that really has none."], "values": {"refractive_index_at_long_wavelengths": 1.9, "electronic_permittivity": 3.61, "refractive_index_at_589_nm": 1.95, "refractive_index_at_589_nm_by_polarisation": {"along b": 1.92, "along c": 1.93, "perpendicular to the bc plane": 1.99}, "birefringence_at_long_wavelengths": 0.056, "birefringence_at_589_nm": 0.065, "abbe_number": 26, "onset_of_direct_absorption_at_1_per_μm_eV": 3.83, "onset_above_band_gap_eV": 0.1, "onset_of_direct_absorption_at_10_per_μm_eV": 4.8, "direct_absorption_at_589_nm_per_μm": 0, "efficiency_of_an_ideal_solar_cell_0.5_μm_thick_by_direct_absorption_percent": 0.3}, "structure": {"cell": {"a": 15.127, "b": 7.265, "c": 6.306, "beta": 106.16}, "sites": [["Tl", "4i", 0.2654, 0, 0.8337], ["Co", "2a", 0, 0, 0], ["Co", "4h", 0, 0.2551, 0.5], ["Cl", "4i", 0.0941, 0, 0.3961], ["Cl", "4i", 0.3987, 0, 0.5499], ["Cl", "8j", 0.0892, 0.2359, 0.8852]], "relaxed_in": "r²SCAN+U+rVV10 (U = 2.3 eV on Co)", "starting_structure": "a calculated one from the Alexandria database"}, "ground_state": {"method": "r²SCAN+U+rVV10", "program": "dft", "energy_above_hull_meV_per_atom": 47, "magnetic_order": "antiferromagnetic"}, "notes_on_the_results": {"notes": ["Every transition is moved up by 0.93 eV, which makes the least direct gap 3.73 eV, as in HSE06. That is also its band gap.", "The transition across r²SCAN+U+rVV10's least direct gap is weak: its Kane energy 2|p|²/m is 0.06 eV, as a mean over polarisations. The first transition at that point whose mean Kane energy is 1 eV or more lies 1.96 eV higher.", "Some polarisation reaches 1 per μm at 3.76 eV, and at 4.08 eV all of them do, a spread of 0.31 eV. The first polarisation lies nearly perpendicular to the bc plane and the last along b, 90° apart.", "Up to 11 eV, the mean ε₂, smoothed by 0.1 eV, has a peak of 4.8 at 7.6 eV."]}, "run_times": {"this_property": ["HSE06 single point with band energies (26 atoms, 18 k-points, bands at 7 k-points, spin-polarised): 1.9 min on 32 vCPUs (Intel Xeon).", "r²SCAN+U+rVV10 single point with independent-particle optics (26 atoms, 60 k-points, 30-point k-mesh for the optics, 283 bands, k·p interpolation between the k-points, spin-polarised): 2.4 min on 16 vCPUs (Intel Xeon).", "r²SCAN+U+rVV10 single point with independent-particle optics (26 atoms, 60 k-points, 1 k-point for the optics, 83 empty bands, spin-polarised): 1.8 min on 16 vCPUs (Intel Xeon).", "Together these used 2.1 vCPU-hours."]}}